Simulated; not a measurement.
{"formula": "Sc2Se3", "space_group": "Fddd", "property": "thermal expansion", "method": {"name": "the quasi-harmonic approximation to first order (Grüneisen's relation), by finite displacements in r²SCAN", "program": "The DFT code for the forces and stresses, with our own scripts for the phonons and their sums", "known_error": "In our test of r²SCAN on 31 insulators without moments, mostly simple and all bonded in three dimensions, the mean coefficient near 300 K was typically 9% from the measured one, and nine in ten were within 20%, while the seven whose axes were compared, all uniaxial, were typically 1 × 10⁻⁶/K off along an axis and 4 at worst, which a crystal that expands more may exceed."}, "notes": ["The phonons are frozen waves at one special wavevector, in a supercell of 40 atoms, with the crystal pulled and pushed by up to 0.8%.", "The modes and the stiffness are kept as at 0 K, so above 300 K a real crystal's coefficient usually rises further than these do.", "The full quasi-harmonic approximation, which lets the crystal soften as it swells, tends to overshoot in insulators. Here the full approximation takes each frequency as a straight line in the strain. In our test on seven cubic crystals, a fifth to a third of its rise over the first-order value came from that simplification.", "The listed modes are at the volume of 0 K, and their Grüneisen parameters are for pressure from all sides. A single mode's is less sure than a group's, above all at a low frequency.", "Left out are defects, melting and other changes of phase, and any anharmonicity beyond the modes' shift with strain.", "A mean coefficient is over the directions, and at one temperature unless a range is named. The bulk moduli are Reuss's bound. Those at 0 and 300 K are the static lattice's at those temperatures' volumes, so they have only the softening that comes from swelling. The modes are grouped by frequency, and their Grüneisen parameters are weighted by heat capacity. Those, the thermal pressures and any compliances are at the volume of 0 K with zero-point motion, and the mean coefficient is the thermal pressure over three times the modulus there.", "Wavevectors q are in the reciprocal axes of the conventional cell."], "values": {"mean_linear_expansion_at_300_K_1e-6_per_K": 12.1, "expansion_by_axis_at_300_K_1e-6_per_K": {"a": 11.8, "b": 13.0, "c": 11.4}, "thermal_pressure_by_axis_at_300_K_MPa_per_K": {"a": 1.7, "b": 1.9, "c": 1.9}, "compliances_at_0_K_per_TPa": {"S11": 13.9, "S22": 10.5, "S33": 10.7, "S12": -2.84, "S13": -3.69, "S23": -1.11}, "mean_linear_expansion_by_temperature_1e-6_per_K": {"100 K": 8.0, "200 K": 11.2, "300 K": 12.1, "400 K": 12.4, "500 K": 12.5, "700 K": 12.7, "1000 K": 12.7, "1300 K": 12.8}, "mean_linear_expansion_from_300_to_1000_K_1e-6_per_K": 12.6, "fully_quasi_harmonic_expansion_at_300_K_1e-6_per_K": 12.7, "mean_gruneisen_parameter_at_300_K": 1.14, "mean_frequency_by_third_of_the_modes_cm-1": {"lowest": 97, "middle": 160, "highest": 235}, "gruneisen_parameter_by_third_of_the_modes": {"lowest": 0.9, "middle": 1.2, "highest": 1.3}, "part_of_mean_expansion_by_third_of_the_modes_1e-6_per_K": {"lowest": 3.4, "middle": 4.2, "highest": 4.5}, "thermal_pressure_at_300_K_MPa_per_K": 1.8, "zero_point_swelling_percent_of_volume": 0.47, "volume_at_300_K_Å3_per_atom": 24.54, "density_at_300_K_g_per_cm3": 4.42, "static_bulk_modulus_GPa": 52, "bulk_modulus_at_0_K_GPa": 51, "bulk_modulus_at_300_K_GPa": 49, "heat_capacity_at_constant_pressure_at_300_K_J_per_K_mol_atoms": 23.8, "specific_heat_at_300_K_J_per_g_K": 0.365, "calculated_wavevectors": [{"at": "q = (1/2, 1/2, 1/2)", "modes_as_cm-1_and_gruneisen_parameter": [[54, 1.0], [62, 1.2], [69, 0.9], [71, 1.0], [83, 1.0], [87, 0.8], [89, 0.6], [94, 1.0], [97, 1.0], [99, 1.1], [100, 1.2], [104, 0.6], [109, 0.8], [111, 0.7], [112, 0.9], [113, 0.9], [116, 1.0], [125, 0.9], [125, 1.0], [126, 1.0], [129, 0.6], [132, 0.7], [139, 1.0], [139, 1.0], [140, 1.1], [144, 0.7], [152, 1.0], [155, 1.0], [156, 1.2], [157, 1.2], [160, 1.5], [163, 1.5], [170, 0.89], [171, 0.98], [172, 1.14], [173, 0.86], [183, 1.88], [184, 2.04], [187, 1.66], [187, 1.68], [191, 1.66], [194, 1.78], [195, 2.02], [196, 1.32], [198, 1.71], [200, 1.92], [202, 1.46], [206, 1.8], [220, 1.26], [224, 1.48], [228, 1.42], [244, 1.19], [247, 1.25], [254, 1.01], [272, 0.78], [272, 0.85], [279, 0.99], [281, 0.96], [291, 0.73], [303, 0.78]]}]}, "measured": ["Measured: density 4.55 g/cm³ (Sc2S3 type, orthorhombic, 298 K)."], "structure": {"origin_choice": 2, "cell": {"a": 7.724, "b": 10.88, "c": 23.077}, "sites": [["Sc", "16g", 0.125, 0.125, 0.042], ["Sc", "16g", 0.125, 0.125, 0.3762], ["Se", "16e", 0.3704, 0.125, 0.125], ["Se", "32h", 0.1198, 0.3722, 0.2066]], "relaxed_in": "r²SCAN", "starting_structure": "a calculated one from the Materials Project"}, "ground_state": {"method": "r²SCAN", "program": "dft", "energy_above_hull_meV_per_atom": 0, "magnetic_order": "none"}, "notes_on_the_results": {"notes": ["As a check, another set that samples the zone more coarsely (one special wavevector, in a supercell of 40 atoms) gives a mean coefficient of 12.0 × 10⁻⁶/K and a mean Grüneisen parameter of 1.14, both at 300 K. Along an axis the two sets' coefficients differ by up to 1.5 × 10⁻⁶/K. Both sets were chosen by the learned potentials PET-OMAD and PET-MAD, which give 12.5 and 11.9 × 10⁻⁶/K for the mean coefficient at 300 K, on structures that the potentials relaxed and DFT didn't.", "In the coarser set of wavevectors, the Grüneisen parameters of the groups of modes differ by up to 0.14, and their mean frequencies by up to 5%.", "No mode at these wavevectors has a negative Grüneisen parameter.", "In DFT the crystal has no imaginary mode at the wavevectors that were calculated for these numbers, near the volume that zero-point motion gives it. It is stable throughout the zone in the learned potentials PET-OMAD, PET-MAD and PET-OMat, on structures that the potentials relaxed and DFT didn't.", "A separate calculation of its harmonic spectrum, by frozen waves, found no imaginary mode at its own wavevectors.", "The remaining notes are on the crystal's structure and ground state.", "At its size, the gap in r²SCAN is typically 20 to 40% too narrow, by our tests, and can be under half the real one."]}, "run_times": {"this_property": ["The learned potential PET-OMAD, relaxation, and quasi-harmonic phonons in supercells (20-atom unit cell): 4.3 min on 4 vCPUs (AMD EPYC).", "The learned potential PET-MAD, relaxation, and quasi-harmonic phonons in supercells (20-atom unit cell): 5.0 min on 4 vCPUs (AMD EPYC).", "The learned potential PET-OMat, relaxation, and quasi-harmonic phonons in supercells (20-atom unit cell): 2.9 min on 4 vCPUs (Intel Xeon).", "r²SCAN single point, 262 runs: from 9 s (20 atoms, 135 k-points) to 5.7 min (40 atoms, 72 k-points) on 16 vCPUs, summing to 12 h.", "Together these used 196 vCPU-hours."]}}